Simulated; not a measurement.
{"formula": "Fr2PdH4", "space_group": "P4_2/mnm", "property": "electric field gradients and quadrupole couplings", "method": {"name": "r²SCAN+rVV10", "program": "dft", "known_error": "In our tests on 74 crystals, 83 quadrupole couplings of various elements lay typically 10% from the measured ones, and within 25% four times in five, though small ones can be far off."}, "notes": ["The gradients are for atoms at rest. Vzz is the tensor's principal value of largest size. A coupling is the size of eQVzz/h, for the isotope's tabulated quadrupole moment Q (Stone, IAEA, INDC(NDS)-0833, 2021). A site's number counts its element's sites in the structure's order.", "We haven't compared a gradient at Fr with measurement, so the known error doesn't cover it.", "Our tests had no ²H.", "The values leave out spin–orbit coupling.", "The remaining notes are on the crystal's structure and ground state.", "Nearly all the compounds of Fr from which the hull is built are copies of like elements' compounds, so a missing competing phase is likelier than usual.", "The gap in r²SCAN+rVV10 is typically 20 to 30% too narrow, by our tests."], "values": {"sites": {"Fr": {"Vzz_1e21_V_per_m2": 10.4, "asymmetry": 0.0}, "Pd": {"Vzz_1e21_V_per_m2": null}, "H1": {"Vzz_1e21_V_per_m2": 0.98, "asymmetry": 0.05, "Vzz_axis": "along c (towards a neighbouring Pd)", "isotope": "2H", "quadrupole_coupling_size_MHz": 0.068, "highest_NQR_line_MHz": 0.052}, "H2": {"Vzz_1e21_V_per_m2": 0.98, "asymmetry": 0.06, "Vzz_axis": "at right angles to c (towards a neighbouring Pd)", "isotope": "2H", "quadrupole_coupling_size_MHz": 0.068, "highest_NQR_line_MHz": 0.052}}}, "structure": {"cell": {"a": 6.254, "c": 8.87}, "sites": [["Fr", "4d", 0, 0.5, 0.25], ["Pd", "2a", 0, 0, 0], ["H", "4e", 0, 0, 0.1857], ["H", "4f", 0.1864, 0.1864, 0]], "relaxed_in": "r²SCAN+rVV10", "starting_structure": "a guess, made by putting other elements into another crystal's structure, with its cell estimated from like compounds, by learned potentials and a fit to DFT's volumes"}, "ground_state": {"method": "r²SCAN+rVV10", "program": "dft", "energy_above_hull_meV_per_atom": 0, "magnetic_order": "none"}, "notes_on_the_results": {"notes": ["In 10²¹ V/m², Vzz comes out as +21.4 (asymmetry 0.06) at Pd. That isn't given as a value, since it's what is left of large parts that cancel, on which our codes have disagreed."]}, "run_times": {"this_property": ["r²SCAN+rVV10 single point with electric field gradients (14 atoms, 108 k-points): 27 s on 4 vCPUs (AMD EPYC)."]}}